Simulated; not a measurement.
{"formula": "LiPbVO5", "space_group": "C2/c", "property": "band gap", "method": {"name": "HSE06, without phonons or spin–orbit coupling, but for the values that name the coupling", "program": "dft", "known_error": "In our tests on 25 oxides of early transition metals to which it gave 2 to 4 eV, HSE06 missed the measured gap, mostly an edge of absorption, by 0.4 eV on average, and was usually too wide."}, "notes": ["The change that spin–orbit coupling makes to the gap is from HSE06 made self-consistent with it.", "Coordinates of k are in the reciprocal axes of the conventional cell."], "structure": {"cell": {"a": 7.977, "b": 8.506, "c": 7.541, "beta": 118.42}, "sites": [["Li", "4e", 0, 0.3178, 0.25], ["Pb", "4a", 0, 0, 0], ["V", "4e", 0, 0.6302, 0.25], ["O", "4e", 0, 0.0962, 0.25], ["O", "8f", 0.0008, 0.2545, 0.9351], ["O", "8f", 0.1861, 0.4991, 0.343]], "relaxed_in": "r²SCAN", "starting_structure": "a calculated one from the Alexandria database"}, "values": {"band_gap_eV": 2.89, "gap_type": "indirect", "valence_top_at": "Γ", "conduction_bottom_at": "zone-boundary point k = (0, 1, 0)", "least_direct_gap_eV": 3.03, "least_direct_gap_at": "zone-boundary point k = (0, 1, 0)", "band_gap_with_spin_orbit_eV": 2.9, "least_direct_gap_with_spin_orbit_eV": 3.03}, "ground_state": {"method": "r²SCAN", "program": "dft", "energy_above_hull_meV_per_atom": 62, "band_gap_eV": 1.98, "band_gap_with_spin_orbit_eV": 2.0, "magnetic_order": "none"}, "run_times": {"this_property": ["HSE06 single point with band energies, 2 runs (16 atoms): 11 s (3×3×3 k-mesh, bands at 1 k-point) and 21 s (45 k-points, bands at 7 k-points) on 16 vCPUs (Intel Xeon).", "HSE06+SOC single point with band energies (16 atoms, 3×3×3 k-mesh, bands at 1 k-point): 46 s on 16 vCPUs (AMD EPYC).", "Together these used 21 vCPU-minutes."]}}